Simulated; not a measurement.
{"formula": "CrAsO4", "space_group": "Imma", "property": "infrared spectrum", "method": {"name": "r²SCAN+U (U = 1 eV on Cr), from the harmonic vibrations at Γ and the Born charges, with those charges from Berry phases, and with the electronic permittivity in HSE06", "program": "dft", "known_error": "In our tests of r²SCAN on 200 measured infrared and Raman lines of 41 crystals, half of the frequencies were within 1.6% and nine in ten within 7%, soft ones worst, but no intensity was compared with a measurement; none of those tests was on a magnet."}, "notes": ["In our tests HSE06's electronic permittivity was 5% below the measured one in MnO, and 7 to 25% below PBEsol+U's in four oxides.", "By symmetry, the optical modes are 13Ag + 12B1g + 12B2g + 14B3g, seen in Raman spectra alone; 16B1u + 13B2u + 14B3u, seen in infrared spectra alone; and 11Au, seen in neither.", "Only a few kinds of bond are examined in naming a mode's motion, so it may also stretch others.", "The magnetic order has less symmetry than the atoms, and the modes are averaged over its domains, so any splitting that it causes is left out.", "The lines are at their harmonic, transverse frequencies. Stability away from Γ wasn't calculated. Intensities are areas, averaged over directions and for a mole of the formula as it's written. A relative one has the largest as 100, and is null where symmetry forbids the line. Brackets give the direction of the field that is absorbed. Only the main shares of the kinetic energy are given.", "The remaining notes are on the crystal's structure and ground state.", "A real form can lie above another if it is made at high pressure or temperature. DFT can also misrank two forms, as r²SCAN puts rutile above anatase, and hcp Co above bcc.", "In our tests on oxides, the gap in r²SCAN with a U missed measured ones by 0.5 eV on average, and was about as often too wide as too narrow.", "r²SCAN+U can choose the wrong magnetic order, or give one to a crystal that really has none."], "caution": "Some of these results are doubtful; see the notes after them.", "values": {"infrared_active_lines": 43, "strongest_line_cm-1": 894, "its_intensity_km_per_mol": 759, "total_intensity_km_per_mol": 4380, "highest_polar_longitudinal_frequency_cm-1": 998, "lines": [{"frequency_cm-1": 81, "symmetry": "B1g", "relative_intensity": null, "raman_active": true, "kinetic_energy": "As 43%, O 36%, Cr 21%", "motion": "shifts AsO₄ groups"}, {"frequency_cm-1": 119, "symmetry": "B1u (∥ c)", "relative_intensity": 0, "raman_active": false, "kinetic_energy": "As 50%, O 34%, Cr 16%", "motion": "shifts AsO₄ groups"}, {"frequency_cm-1": 122, "symmetry": "B3u (∥ a)", "relative_intensity": 0, "raman_active": false, "kinetic_energy": "Cr 35%, O 34%, As 31%"}, {"frequency_cm-1": 125, "symmetry": "B2g", "relative_intensity": null, "raman_active": true, "kinetic_energy": "As 48%, O 37%", "motion": "shifts AsO₄ groups"}, {"frequency_cm-1": 128, "symmetry": "B3g", "relative_intensity": null, "raman_active": true, "kinetic_energy": "O 48%, Cr 28%, As 24%"}, {"frequency_cm-1": 132, "symmetry": "Ag", "relative_intensity": null, "raman_active": true, "kinetic_energy": "As 59%, O 39%", "motion": "shifts AsO₄ groups"}, {"frequency_cm-1": 133, "symmetry": "B3g", "relative_intensity": null, "raman_active": true, "kinetic_energy": "O 42%, As 40%, Cr 18%", "motion": "shifts AsO₄ groups"}, {"frequency_cm-1": 141, "symmetry": "B1g", "relative_intensity": null, "raman_active": true, "kinetic_energy": "O 44%, As 36%, Cr 20%", "motion": "shifts AsO₄ groups"}, {"frequency_cm-1": 142, "symmetry": "B1u (∥ c)", "relative_intensity": 0, "raman_active": false, "kinetic_energy": "As 52%, O 28%, Cr 20%", "motion": "shifts AsO₄ groups"}, {"frequency_cm-1": 153, "symmetry": "B3u (∥ a)", "relative_intensity": 0, "raman_active": false, "kinetic_energy": "As 65%, O 22%", "motion": "shifts AsO₄ groups"}, {"frequency_cm-1": 169, "symmetry": "Au", "relative_intensity": null, "raman_active": false, "kinetic_energy": "As 54%, O 30%, Cr 16%", "motion": "shifts AsO₄ groups"}, {"frequency_cm-1": 181, "symmetry": "B2u (∥ b)", "relative_intensity": 0, "raman_active": false, "kinetic_energy": "O 46%, Cr 45%"}, {"frequency_cm-1": 184, "symmetry": "B2u (∥ b)", "relative_intensity": 0, "raman_active": false, "kinetic_energy": "As 40%, Cr 31%, O 28%"}, {"frequency_cm-1": 185, "symmetry": "Au", "relative_intensity": null, "raman_active": false, "kinetic_energy": "O 92%", "motion": "turns AsO₄ groups"}, {"frequency_cm-1": 189, "symmetry": "B3g", "relative_intensity": null, "raman_active": true, "kinetic_energy": "As 45%, O 41%"}, {"frequency_cm-1": 193, "symmetry": "B2g", "relative_intensity": null, "raman_active": true, "kinetic_energy": "O 62%, As 36%", "motion": "shifts AsO₄ groups"}, {"frequency_cm-1": 194, "symmetry": "B3u (∥ a)", "relative_intensity": 2, "raman_active": false, "kinetic_energy": "O 86%", "motion": "turns AsO₄ groups"}, {"frequency_cm-1": 195, "symmetry": "B1g", "relative_intensity": null, "raman_active": true, "kinetic_energy": "O 72%, As 26%"}, {"frequency_cm-1": 196, "symmetry": "Ag", "relative_intensity": null, "raman_active": true, "kinetic_energy": "As 58%, O 36%", "motion": "shifts AsO₄ groups"}, {"frequency_cm-1": 199, "symmetry": "B3g", "relative_intensity": null, "raman_active": true, "kinetic_energy": "O 53%, As 37%"}, {"frequency_cm-1": 200, "symmetry": "B1u (∥ c)", "relative_intensity": 0, "raman_active": false, "kinetic_energy": "O 46%, Cr 33%, As 20%"}, {"frequency_cm-1": 212, "symmetry": "Ag", "relative_intensity": null, "raman_active": true, "kinetic_energy": "O 88%"}, {"frequency_cm-1": 214, "symmetry": "B2g", "relative_intensity": null, "raman_active": true, "kinetic_energy": "O 90%"}, {"frequency_cm-1": 220, "symmetry": "Au", "relative_intensity": null, "raman_active": false, "kinetic_energy": "O 57%, Cr 41%"}, {"frequency_cm-1": 222, "symmetry": "B1g", "relative_intensity": null, "raman_active": true, "kinetic_energy": "O 55%, Cr 39%"}, {"frequency_cm-1": 226, "symmetry": "B3u (∥ a)", "relative_intensity": 8, "raman_active": false, "kinetic_energy": "O 50%, Cr 28%, As 22%"}, {"frequency_cm-1": 235, "symmetry": "B2u (∥ b)", "relative_intensity": 3, "raman_active": false, "kinetic_energy": "O 93%", "motion": "bends AsO₄ groups"}, {"frequency_cm-1": 246, "symmetry": "B3u (∥ a)", "relative_intensity": 10, "raman_active": false, "kinetic_energy": "O 74%, Cr 26%"}, {"frequency_cm-1": 250, "symmetry": "B1g", "relative_intensity": null, "raman_active": true, "kinetic_energy": "O 69%, As 19%"}, {"frequency_cm-1": 250, "symmetry": "B1u (∥ c)", "relative_intensity": 0, "raman_active": false, "kinetic_energy": "O 63%, Cr 27%", "motion": "turns AsO₄ groups"}, {"frequency_cm-1": 257, "symmetry": "B1u (∥ c)", "relative_intensity": 2, "raman_active": false, "kinetic_energy": "Cr 62%, O 36%"}, {"frequency_cm-1": 261, "symmetry": "B3g", "relative_intensity": null, "raman_active": true, "kinetic_energy": "As 48%, Cr 33%, O 19%"}, {"frequency_cm-1": 264, "symmetry": "B2u (∥ b)", "relative_intensity": 0, "raman_active": false, "kinetic_energy": "O 66%, Cr 20%"}, {"frequency_cm-1": 283, "symmetry": "B1u (∥ c)", "relative_intensity": 5, "raman_active": false, "kinetic_energy": "O 49%, As 30%, Cr 21%", "motion": "bends AsO₄ groups"}, {"frequency_cm-1": 284, "symmetry": "B2g", "relative_intensity": null, "raman_active": true, "kinetic_energy": "O 81%"}, {"frequency_cm-1": 287, "symmetry": "Au", "relative_intensity": null, "raman_active": false, "kinetic_energy": "O 74%, Cr 24%"}, {"frequency_cm-1": 294, "symmetry": "B2g", "relative_intensity": null, "raman_active": true, "kinetic_energy": "O 81%, As 18%"}, {"frequency_cm-1": 314, "symmetry": "B1g", "relative_intensity": null, "raman_active": true, "kinetic_energy": "O 45%, Cr 40%"}, {"frequency_cm-1": 316, "symmetry": "Ag", "relative_intensity": null, "raman_active": true, "kinetic_energy": "O 60%, Cr 39%"}, {"frequency_cm-1": 317, "symmetry": "B3g", "relative_intensity": null, "raman_active": true, "kinetic_energy": "Cr 45%, O 42%"}, {"frequency_cm-1": 324, "symmetry": "B2u (∥ b)", "relative_intensity": 2, "raman_active": false, "kinetic_energy": "Cr 49%, O 29%, As 22%"}, {"frequency_cm-1": 328, "symmetry": "B1u (∥ c)", "relative_intensity": 0, "raman_active": false, "kinetic_energy": "O 49%, Cr 42%"}, {"frequency_cm-1": 333, "symmetry": "Au", "relative_intensity": null, "raman_active": false, "kinetic_energy": "Cr 63%, O 37%"}, {"frequency_cm-1": 338, "symmetry": "B3u (∥ a)", "relative_intensity": 4, "raman_active": false, "kinetic_energy": "O 77%, Cr 17%"}, {"frequency_cm-1": 345, "symmetry": "B3u (∥ a)", "relative_intensity": 0, "raman_active": false, "kinetic_energy": "Cr 43%, As 40%, O 18%"}, {"frequency_cm-1": 346, "symmetry": "B3g", "relative_intensity": null, "raman_active": true, "kinetic_energy": "O 81%, As 15%", "motion": "turns AsO₄ groups"}, {"frequency_cm-1": 353, "symmetry": "B1g", "relative_intensity": null, "raman_active": true, "kinetic_energy": "O 74%, Cr 19%"}, {"frequency_cm-1": 358, "symmetry": "B2g", "relative_intensity": null, "raman_active": true, "kinetic_energy": "O 84%", "motion": "bends AsO₄ groups"}, {"frequency_cm-1": 380, "symmetry": "Ag", "relative_intensity": null, "raman_active": true, "kinetic_energy": "O 96%", "motion": "bends AsO₄ groups"}, {"frequency_cm-1": 384, "symmetry": "B1u (∥ c)", "relative_intensity": 8, "raman_active": false, "kinetic_energy": "O 53%, Cr 33%"}, {"frequency_cm-1": 388, "symmetry": "B2u (∥ b)", "relative_intensity": 0, "raman_active": false, "kinetic_energy": "O 57%, Cr 41%", "motion": "stretches Cr–O"}, {"frequency_cm-1": 395, "symmetry": "Au", "relative_intensity": null, "raman_active": false, "kinetic_energy": "O 80%, Cr 17%", "motion": "bends AsO₄ groups"}, {"frequency_cm-1": 406, "symmetry": "Ag", "relative_intensity": null, "raman_active": true, "kinetic_energy": "O 81%, Cr 17%", "motion": "bends AsO₄ groups"}, {"frequency_cm-1": 406, "symmetry": "B3g", "relative_intensity": null, "raman_active": true, "kinetic_energy": "O 85%", "motion": "stretches Cr–O"}, {"frequency_cm-1": 409, "symmetry": "B3u (∥ a)", "relative_intensity": 18, "raman_active": false, "kinetic_energy": "O 53%, Cr 33%"}, {"frequency_cm-1": 412, "symmetry": "B3u (∥ a)", "relative_intensity": 1, "raman_active": false, "kinetic_energy": "O 63%, Cr 31%", "motion": "stretches Cr–O"}, {"frequency_cm-1": 415, "symmetry": "B1u (∥ c)", "relative_intensity": 17, "raman_active": false, "kinetic_energy": "O 59%, Cr 39%"}, {"frequency_cm-1": 419, "symmetry": "B2g", "relative_intensity": null, "raman_active": true, "kinetic_energy": "Cr 66%, As 20%"}, {"frequency_cm-1": 427, "symmetry": "B2u (∥ b)", "relative_intensity": 18, "raman_active": false, "kinetic_energy": "O 60%, Cr 34%", "motion": "stretches Cr–O"}, {"frequency_cm-1": 433, "symmetry": "B1g", "relative_intensity": null, "raman_active": true, "kinetic_energy": "O 50%, Cr 36%", "motion": "stretches Cr–O"}, {"frequency_cm-1": 434, "symmetry": "B2u (∥ b)", "relative_intensity": 0, "raman_active": false, "kinetic_energy": "O 58%, Cr 25%, As 17%"}, {"frequency_cm-1": 443, "symmetry": "Au", "relative_intensity": null, "raman_active": false, "kinetic_energy": "O 85%", "motion": "bends AsO₄ groups"}, {"frequency_cm-1": 451, "symmetry": "B2g", "relative_intensity": null, "raman_active": true, "kinetic_energy": "O 89%", "motion": "bends AsO₄ groups"}, {"frequency_cm-1": 455, "symmetry": "B1u (∥ c)", "relative_intensity": 25, "raman_active": false, "kinetic_energy": "O 53%, Cr 36%", "motion": "stretches Cr–O"}, {"frequency_cm-1": 463, "symmetry": "Ag", "relative_intensity": null, "raman_active": true, "kinetic_energy": "O 83%, As 17%", "motion": "bends AsO₄ groups"}, {"frequency_cm-1": 471, "symmetry": "B3g", "relative_intensity": null, "raman_active": true, "kinetic_energy": "O 59%, Cr 27%"}, {"frequency_cm-1": 473, "symmetry": "B3u (∥ a)", "relative_intensity": 5, "raman_active": false, "kinetic_energy": "O 52%, Cr 35%", "motion": "stretches Cr–O"}, {"frequency_cm-1": 481, "symmetry": "B1g", "relative_intensity": null, "raman_active": true, "kinetic_energy": "O 94%", "motion": "bends AsO₄ groups"}, {"frequency_cm-1": 483, "symmetry": "Ag", "relative_intensity": null, "raman_active": true, "kinetic_energy": "O 58%, Cr 30%", "motion": "bends AsO₄ groups"}, {"frequency_cm-1": 502, "symmetry": "B1u (∥ c)", "relative_intensity": 21, "raman_active": false, "kinetic_energy": "O 69%, Cr 21%", "motion": "stretches Cr–O"}, {"frequency_cm-1": 516, "symmetry": "B3g", "relative_intensity": null, "raman_active": true, "kinetic_energy": "O 88%", "motion": "bends AsO₄ groups"}, {"frequency_cm-1": 526, "symmetry": "B1g", "relative_intensity": null, "raman_active": true, "kinetic_energy": "O 96%", "motion": "stretches Cr–O"}, {"frequency_cm-1": 529, "symmetry": "Au", "relative_intensity": null, "raman_active": false, "kinetic_energy": "O 80%, Cr 20%", "motion": "bends AsO₄ groups"}, {"frequency_cm-1": 532, "symmetry": "B3u (∥ a)", "relative_intensity": 23, "raman_active": false, "kinetic_energy": "O 90%", "motion": "stretches Cr–O"}, {"frequency_cm-1": 539, "symmetry": "B2u (∥ b)", "relative_intensity": 95, "raman_active": false, "kinetic_energy": "O 78%", "motion": "bends AsO₄ groups"}, {"frequency_cm-1": 543, "symmetry": "B1u (∥ c)", "relative_intensity": 11, "raman_active": false, "kinetic_energy": "O 79%, Cr 19%", "motion": "stretches Cr–O"}, {"frequency_cm-1": 543, "symmetry": "B3g", "relative_intensity": null, "raman_active": true, "kinetic_energy": "O 97%", "motion": "stretches Cr–O"}, {"frequency_cm-1": 579, "symmetry": "Ag", "relative_intensity": null, "raman_active": true, "kinetic_energy": "O 86%", "motion": "bends AsO₄ groups"}, {"frequency_cm-1": 600, "symmetry": "Au", "relative_intensity": null, "raman_active": false, "kinetic_energy": "O 80%", "motion": "bends AsO₄ groups"}, {"frequency_cm-1": 601, "symmetry": "B2g", "relative_intensity": null, "raman_active": true, "kinetic_energy": "O 90%", "motion": "bends AsO₄ groups"}, {"frequency_cm-1": 628, "symmetry": "B2u (∥ b)", "relative_intensity": 8, "raman_active": false, "kinetic_energy": "O 88%", "motion": "bends AsO₄ groups"}, {"frequency_cm-1": 661, "symmetry": "B3u (∥ a)", "relative_intensity": 42, "raman_active": false, "kinetic_energy": "O 84%", "motion": "stretches As–O antisymmetrically"}, {"frequency_cm-1": 675, "symmetry": "B1u (∥ c)", "relative_intensity": 9, "raman_active": false, "kinetic_energy": "O 86%", "motion": "stretches As–O antisymmetrically"}, {"frequency_cm-1": 678, "symmetry": "B1g", "relative_intensity": null, "raman_active": true, "kinetic_energy": "O 87%", "motion": "stretches As–O antisymmetrically"}, {"frequency_cm-1": 739, "symmetry": "B3g", "relative_intensity": null, "raman_active": true, "kinetic_energy": "O 87%", "motion": "stretches As–O antisymmetrically"}, {"frequency_cm-1": 758, "symmetry": "Au", "relative_intensity": null, "raman_active": false, "kinetic_energy": "O 93%", "motion": "stretches As–O"}, {"frequency_cm-1": 758, "symmetry": "B2u (∥ b)", "relative_intensity": 12, "raman_active": false, "kinetic_energy": "O 92%", "motion": "stretches As–O"}, {"frequency_cm-1": 760, "symmetry": "B3u (∥ a)", "relative_intensity": 51, "raman_active": false, "kinetic_energy": "O 86%", "motion": "stretches As–O antisymmetrically"}, {"frequency_cm-1": 761, "symmetry": "B2g", "relative_intensity": null, "raman_active": true, "kinetic_energy": "O 93%", "motion": "stretches As–O"}, {"frequency_cm-1": 782, "symmetry": "Ag", "relative_intensity": null, "raman_active": true, "kinetic_energy": "O 92%", "motion": "stretches As–O"}, {"frequency_cm-1": 791, "symmetry": "B1u (∥ c)", "relative_intensity": 22, "raman_active": false, "kinetic_energy": "O 86%", "motion": "stretches As–O antisymmetrically"}, {"frequency_cm-1": 809, "symmetry": "B2g", "relative_intensity": null, "raman_active": true, "kinetic_energy": "O 88%", "motion": "stretches As–O antisymmetrically"}, {"frequency_cm-1": 827, "symmetry": "Ag", "relative_intensity": null, "raman_active": true, "kinetic_energy": "O 92%", "motion": "stretches As–O"}, {"frequency_cm-1": 849, "symmetry": "B2u (∥ b)", "relative_intensity": 41, "raman_active": false, "kinetic_energy": "O 79%, As 21%", "motion": "stretches As–O antisymmetrically"}, {"frequency_cm-1": 867, "symmetry": "B1u (∥ c)", "relative_intensity": 0, "raman_active": false, "kinetic_energy": "O 96%", "motion": "stretches As–O"}, {"frequency_cm-1": 881, "symmetry": "Ag", "relative_intensity": null, "raman_active": true, "kinetic_energy": "O 96%", "motion": "stretches As–O"}, {"frequency_cm-1": 885, "symmetry": "B1g", "relative_intensity": null, "raman_active": true, "kinetic_energy": "O 79%, As 21%", "motion": "stretches As–O antisymmetrically"}, {"frequency_cm-1": 888, "symmetry": "B3g", "relative_intensity": null, "raman_active": true, "kinetic_energy": "O 78%, As 22%", "motion": "stretches As–O antisymmetrically"}, {"frequency_cm-1": 894, "symmetry": "B1u (∥ c)", "relative_intensity": 100, "raman_active": false, "kinetic_energy": "O 79%, As 21%", "motion": "stretches As–O antisymmetrically"}, {"frequency_cm-1": 896, "symmetry": "B3u (∥ a)", "relative_intensity": 0, "raman_active": false, "kinetic_energy": "O 78%, As 22%", "motion": "stretches As–O antisymmetrically"}, {"frequency_cm-1": 909, "symmetry": "B3g", "relative_intensity": null, "raman_active": true, "kinetic_energy": "O 81%, As 19%", "motion": "stretches As–O antisymmetrically"}, {"frequency_cm-1": 918, "symmetry": "Au", "relative_intensity": null, "raman_active": false, "kinetic_energy": "O 94%", "motion": "stretches As–O"}, {"frequency_cm-1": 932, "symmetry": "Ag", "relative_intensity": null, "raman_active": true, "kinetic_energy": "O 92%", "motion": "stretches As–O"}, {"frequency_cm-1": 936, "symmetry": "B2u (∥ b)", "relative_intensity": 13, "raman_active": false, "kinetic_energy": "O 92%", "motion": "stretches As–O"}, {"frequency_cm-1": 951, "symmetry": "B2g", "relative_intensity": null, "raman_active": true, "kinetic_energy": "O 90%", "motion": "stretches As–O"}]}, "structure": {"cell": {"a": 10.622, "b": 13.338, "c": 6.499}, "sites": [["Cr", "4a", 0, 0, 0], ["Cr", "8g", 0.25, 0.1357, 0.25], ["As", "4e", 0, 0.25, 0.061], ["As", "8g", 0.25, 0.5742, 0.25], ["O", "8h", 0, 0.144, 0.9248], ["O", "8i", 0.1287, 0.25, 0.2199], ["O", "16j", 0.1357, 0.0184, 0.2078], ["O", "16j", 0.2146, 0.1414, 0.5452]], "relaxed_in": "r²SCAN+U (U = 1 eV on Cr)", "starting_structure": "a calculated one from the Materials Project"}, "ground_state": {"method": "r²SCAN+U", "program": "dft", "energy_above_hull_meV_per_atom": 17, "magnetic_order": "ferrimagnetic", "kind_of_order_is_decided_in_this_method": false}, "notes_on_the_results": {"notes": ["The second strongest line, at 539 cm⁻¹, is 95% as strong as the strongest, so a small error could make them change places.", "The Born charges, as means over directions and each element's atoms, are 3.43 for Cr, 3.84 for As and −1.82 for O. A line's dipole needn't follow from the mean Born charges, since their principal values run from 2.32 to 4.45 for Cr, from 2.97 to 4.65 for As and from −3.29 to −0.80 for O.", "The remaining notes are on the crystal's structure and ground state.", "The crystal lies 17 meV per atom above another structure of this formula, one from our own calculations in space group Pbcn.", "The magnetic order is undecided, since the lowest states are too close to rank with confidence.", "The gap depends on the order: in r²SCAN+U and on the same k-points, another state, with opposed spins and no net moment, has a gap that is 0.16 eV narrower."]}, "run_times": {"this_property": ["r²SCAN+U finite-difference Γ-point phonons with their ground state (36 atoms, 45 k-points, spin-polarised): 29 min on 16 vCPUs (AMD EPYC).", "r²SCAN+U single point with Berry-phase polarisation, 59 runs (36 atoms, 5×5×5 k-mesh, spin-polarised): 53 s to 3.2 min each on 16 vCPUs (AMD EPYC), summing to 2.1 h.", "HSE06 single point (36 atoms, 12 k-points, spin-polarised): 98 s on 16 vCPUs (AMD EPYC).", "HSE06 DFPT permittivity and Born charges with their ground state (36 atoms, 12 k-points, further k-points of its own for the field's response, spin-polarised): 11 min on 32 vCPUs (AMD EPYC).", "Together these used 48 vCPU-hours."]}}